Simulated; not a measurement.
{"title": "A matched pair for the selective deposition of HfO₂: HfCl₄, with aniline as the inhibitor, on Cu(111) and on Ta₂O₅", "precursor": "HfCl₄ [hafnium tetrachloride]", "inhibitor": "aniline", "co-reactant": "H₂O [water]", "series": ["Selective deposition: HfCl₄ [hafnium tetrachloride], after each inhibitor, on two surfaces. The first is bare Cu(111), and the second is amorphous Ta₂O₅ with 4.7 OH per nm²", "Selective deposition: HfCl₄ [hafnium tetrachloride], after aniline, on two surfaces. The first is bare Cu(111), and the second is each member in turn"], "method": "Plane-wave PAW DFT, on periodic slabs. Learned potentials quenched any glass and proposed the poses and paths, and r²SCAN+rVV10 refined the lowest, so it gives the structures, bond lengths and charges. The other functionals' energies are single points on those structures, with hybrids only where the slab has a gap. A lower pose or path may exist, and only a few sorts of first reaction were searched. On a layer those were up to three sorts at what is left of the surface, and one attack on the inhibitor.", "known_errors": "Such calculations failed our test of whether they predict a measured selectivity. A kinetic rule, which we fixed beforehand, turned their energies into a call of growth on one surface, on the other, or with no selectivity. It was right for 22 of 50 published cases (44%), where always saying “no selectivity” is right for 25. Of the 25 selective cases it got 6 and had 3 backwards, and it called 9 of the other 25 selective. Where all the functionals agreed it was right for 19 of 38. On 24 further cases it got 11, as does that same guess. This tests the slabs, the energies and that rule together, and says nothing of any one energy's accuracy. The simpler comparisons of rates that are given here weren't tested themselves, and neither they nor the methods' agreement should be read as a forecast of whether or where a film grows. Each surface is one small, ideal patch, which is taken to stay as it is. A rate is that of the most reactive site that was found, however scarce, so a face with few such sites can seem as reactive as one with many. Steps, grain boundaries, dirt, later reactions, the precursor's decomposition in the gas and the growth of nuclei are left out, so a ratio of first steps' rates isn't a film's selectivity. This method's transition states missed our check against measurements: r²SCAN+rVV10 put 18 of 19, mostly of small molecules on silicon and metals, lower against the gas than experiments do, and was off by 0.38 eV on average (76% of their mean size, or 3.7 decades in a rate at 250 °C), and rev-vdW-DF2 by 0.30 eV (59%). A second check judged r²SCAN+rVV10's mean errors by pass marks that we fixed beforehand. Its measurements are mostly of small molecules, and its desorptions mostly of weakly bound ones, near 200 K. The 55 free-energy barriers to desorption from metals were 22% off, mostly too high, which passes, but is no better than guessing one value for all (rev-vdW-DF2 was 30% off, mostly too low, and misses). Without Au and Ag r²SCAN+rVV10's error is 32%, which would miss. The 31 on bare oxides and graphite were 18% off, which passes (rev-vdW-DF2 was 29% off, and misses). The 20 prefactors of desorption were 1.5 decades off, mostly too high, which only just passes, but is no better than guessing one value for all. The 16 free-energy barriers to a first reaction on metals were 26% off, mostly too low, which misses (rev-vdW-DF2 was 26% off, mostly too low, and misses). The 14 free-energy barriers to a layer's decomposition on metals were 51% off, mostly too high, which misses, and is no better than guessing one value for all (rev-vdW-DF2 was 50% off, and misses). The worst was four times too high, in a perfect layer that left its fragments no free site, and 3 more layers gave no value. The 10 chances that a precursor reacts at a collision were 4.2 decades off, too high in 8, which misses, and is no better than guessing one value for all (rev-vdW-DF2 was 4.0 decades off, too high in 8, and misses). About half of those references are our estimates from the dose that saturates a face, whereas the calculation is for its best site. The 12 chances that H₂ or CH₄ reacts at a collision with a metal were 1.6 decades off, too high in 12, which passes (rev-vdW-DF2 was 1.0 decades off, too high in 10, and passes). The 43 full layers' densities were 27% off, which misses. On metals the outcome was right for 42 of 43 molecules that react on heating, and 18 of 27 that leave whole, which misses. Another 5 of its slowest cases hadn't ended. No rate was checked for a precursor of Mo, Ru or Hf, on a native oxide, or for any precursor on a layer. The Ta₂O₅ slab isn't in its lowest form. The values here count from the slab as it was prepared, unless they say otherwise.", "definitions": "Energies are electronic ones, in eV, with no zero-point term. A binding energy, a top and a reaction energy count from the surface and the molecule apart, and are negative where they lie lower. A reaction's top is its highest saddle, or what stands in for one, and its products may lie higher still. Its barrier is that top above the whole molecule's bound state, as it's given. No barrier was searched between that state and the gas or a path's start, so the desorption barrier is taken as the binding's size. A reaction's values are those of the site where its path was followed, and its product may lie lower at another. A table of the fastest reaction's rates takes each method's own fastest at each temperature. But on a layer each reaction's way in from the gas was followed too, and gives the top where it's the harder step. A layer's loss counts from the intact layer, with any co-reactant apart. It's that of one of the better-held molecules, so a weaker one may go sooner, and the last ones later. A method that has no value for it is given r²SCAN+rVV10's in the fates. Those and the uptakes are a freshly dosed layer's, before any co-reactant. A star marks what is bound to the surface, and ·H a molecule or ligand that has taken up a hydrogen.", "rates": {"about": "Rates are by transition-state theory, from each named method's energies on r²SCAN+rVV10's structures, with a value for each temperature. The spread is the range of the methods' logarithms. rev-vdW-DF2 and optB88-vdW are close kin, so their agreement shows little. Gases are ideal, with their translation, rigid rotation, symmetry number and spin. Calculated vibrations are r²SCAN+rVV10's harmonic ones, of the whole molecule and of the surface's light atoms that it engages. A small imaginary one counts as real, and any under 50 cm⁻¹ is raised to that. Vibrations from the clean face are r²SCAN+rVV10's harmonic ones for the same sort of state without the inhibitor, so they leave out any entropy that crowding takes. Estimated vibrations come from a rule of ours, which turns a gas's rigid motions into soft vibrations and is fitted to calculated ones, so their prefactors are only typical ones. On 919 calculated states, most of them outside that fit, it misses the free energy's thermal part by 12% on average (about 13-fold in a rate at 280 °C), and by far more with bulky ligands, so it's shifted to match a like calculated state where there is one. Every site is taken to cover 0.2 nm², to match the calculated one, to ignore its neighbours and to trap each molecule that strikes it while it's empty. Desorption follows from that by detailed balance. “At once” marks a constant over kT/h, about 10¹³ s⁻¹, where this theory fails and no spread is given. A reaction's rate is how fast an unreacted site is converted for good, if that were its only reaction. A product can fall back until its by-product leaves, or until a further step uses it up, which is assumed to take a second. Only the time that a site spends unreacted is counted, so a rate can exceed that step's. A layer's group that leaves as a molecule counts as lost only once it's in the gas. An H atom that splits off an arriving molecule on a metal is assumed not to return. The rate includes the wait for a molecule, so it can't exceed the collisions, and methods that all reach that limit may still differ on the barrier. Tunnelling, other conformers and a weakly bound molecule's free gliding are left out, so the spread isn't the whole error. These are single steps on an ideal face, and not rates of growth.", "celsius": [150, 250, 350], "pressures_Pa": {"precursor": 10, "inhibitor": 100, "co-reactant": 100}}, "surfaces": {"Cu(111)": {"is": "bare Cu(111)", "work_function_eV": {"r²SCAN+rVV10": 4.93}}, "Ta₂O₅": {"is": "amorphous Ta₂O₅ with 4.7 OH per nm²", "note": "This is one patch of 1.3 nm² of one glass, whose sites differ from each other and from other patches'.", "slab's_band_edges_from_the_vacuum_eV": {"r²SCAN+rVV10": {"highest_filled": -6.63, "lowest_empty": -2.87}, "HSE06-D3(BJ)": {"highest_filled": -7.41, "lowest_empty": -2.54}}}}, "precursor_on_the_clean_surfaces": {"Cu(111)": {"cell": "0.88 nm², 64 atoms before the gas, 4×4 k-points and 510 eV", "whole_molecule": {"held_by": "4 bonds between its Hf and the face's Cu and 3 bonds between its Cl and the face's Cu", "shortest_distances_Å": {"its Hf to the face's Cu": 2.51, "its Cl to the face's Cu": 2.43}, "its_most_stretched_bond": "Hf–Cl, by 8%", "bader_charge_of_the_bound_molecule_e": -0.3, "binding_energy_eV": {"r²SCAN+rVV10": -1.24, "rev-vdW-DF2": -0.72, "optB88-vdW": -0.78, "spread": "0.52 eV (42%)"}, "vibrations": "calculated", "desorption": {"log10_prefactor_per_second_at_250_C": 16.5, "log10_rate_constant_per_second": {"r²SCAN+rVV10": [3.0, 5.6, 7.4], "rev-vdW-DF2": [9.2, 10.6, 11.6], "optB88-vdW": [8.5, 10.1, 11.1], "spread": [6.2, 5.0, 4.2]}}}, "fastest_reaction_by_r²SCAN+rVV10_at_250_C": {"equation": "HfCl₄ → HfCl₃* + Cl*", "doubts": ["Some of these results are doubtful; see the notes after them."], "sort": "scission of its Hf–Cl bond", "lengths_at_its_top_Å": {"Hf–Cl, parting": 2.95}, "bader_charge_of_the_gas's_atoms_at_its_end_e": -0.21, "reaction_energy_eV": {"r²SCAN+rVV10": -1.19, "rev-vdW-DF2": -0.71, "optB88-vdW": -0.77, "spread": "0.48 eV (40%)"}, "vibrations": "calculated", "log10_prefactor_per_second_at_250_C": 12.8, "notes_on_the_results": {"doubts": ["By r²SCAN+rVV10 at 250 °C its product mostly falls back, so its rate rests on the assumed further step, and would be higher if that is quicker, as when its parts move apart on the metal or one of them desorbs."]}}}, "Ta₂O₅": {"cell": "1.27 nm², 102 atoms before the gas, 1×1 k-points and 540 eV", "whole_molecule": {"held_by": "2 bonds between its Hf and the face's O, 1 bond between its Cl and the face's Ta and 2 hydrogen bonds between its Cl and the face's H", "shortest_distances_Å": {"its Hf to the face's O": 2.13, "its Cl to the face's Ta": 2.62, "its Cl to the face's H": 2.24}, "its_most_stretched_bond": "Hf–Cl, by 11%", "bader_charge_of_the_bound_molecule_e": -0.06, "binding_energy_eV": {"r²SCAN+rVV10": -2.21, "rev-vdW-DF2": -1.84, "optB88-vdW": -2.1, "HSE06-D3(BJ)": -2.33, "ωB97M-V": -2.36, "spread": "0.52 eV (24%)"}, "vibrations": "calculated", "desorption": {"log10_prefactor_per_second_at_250_C": 17.9, "log10_rate_constant_per_second": {"r²SCAN+rVV10": [-7.1, -2.3, 0.9], "rev-vdW-DF2": [-2.7, 1.3, 3.9], "optB88-vdW": [-5.7, -1.2, 1.9], "HSE06-D3(BJ)": [-8.6, -3.5, -0.1], "ωB97M-V": [-8.9, -3.8, -0.3], "spread": [6.2, 4.2]}}}, "fastest_reaction_by_r²SCAN+rVV10_at_250_C": {"equation": "O–H* + HfCl₄ → O–HfCl₃* + HCl", "sort": "exchange of its Cl with the face's O–H", "lengths_at_its_top_Å": {"O–H, parting": 1.37, "H–Cl, forming": 1.44, "Hf–O, forming": 2.04}, "reaction_energy_with_the_by_product_in_the_gas_eV": {"r²SCAN+rVV10": -1.47, "rev-vdW-DF2": -1.23, "optB88-vdW": -1.43, "HSE06-D3(BJ)": -1.6, "ωB97M-V": -1.63, "spread": "0.40 eV (27%)"}, "desorption_barrier_of_the_by_product_eV": {"r²SCAN+rVV10": 0.3, "rev-vdW-DF2": 0.3, "optB88-vdW": 0.33, "HSE06-D3(BJ)": 0.43, "ωB97M-V": 0.23, "spread": "0.20 eV (67%)"}, "vibrations": "calculated and estimated", "log10_prefactor_per_second_at_250_C": 13.5, "notes_on_the_results": {"doubts": ["A path with a saddle 0.28 eV lower was passed over, for its poorer product or its other stages."]}}, "other_reactions": [{"equation": "HfCl₄ → HfCl₃* + Cl*", "doubts": ["Some of these results are doubtful; see the notes after them."], "r²SCAN+rVV10": {"reaction_energy_eV": -2.2}, "notes_on_the_results": {"doubts": ["At 250 °C its product mostly falls back.", "Its top has no imaginary vibration among the atoms that were moved, so it's very flat, or needs more of the face to move."]}}]}}, "inhibitor_on_the_clean_surfaces": {"Cu(111)": {"cell": "0.88 nm², 64 atoms before the gas, 4×4 k-points and 510 eV", "whole_molecule": {"held_by": "1 bond between its N and the face's Cu", "shortest_distances_Å": {"its N to the face's Cu": 2.21}, "bader_charge_of_the_bound_molecule_e": 0.06, "binding_energy_eV": {"r²SCAN+rVV10": -1.18, "rev-vdW-DF2": -0.86, "optB88-vdW": -0.96, "spread": "0.32 eV (27%)"}, "vibrations": "calculated", "desorption": {"log10_prefactor_per_second_at_250_C": 17.2, "log10_rate_constant_per_second": {"r²SCAN+rVV10": [4.3, 6.8, 8.4], "rev-vdW-DF2": [8.1, 9.8, 11.0], "optB88-vdW": [6.9, 8.9, 10.2], "spread": [3.8, 3.0, 2.6]}}}, "fastest_reaction_by_r²SCAN+rVV10_at_250_C": {"equation": "aniline → NHPh* + H*, by N–H scission", "doubts": ["Some of these results are doubtful; see the notes after them."], "sort": "scission of its N–H bond", "lengths_at_its_top_Å": {"N–H, parting": 1.62}, "bader_charge_of_the_gas's_atoms_at_its_end_e": -0.78, "reaction_energy_eV": {"r²SCAN+rVV10": -0.78, "rev-vdW-DF2": -0.26, "optB88-vdW": -0.29, "spread": "0.52 eV (67%)"}, "vibrations": "calculated", "log10_prefactor_per_second_at_250_C": 12.5, "notes_on_the_results": {"doubts": ["By r²SCAN+rVV10 at 250 °C its H could return within a second, so its rate holds only if that H is carried off.", "Its reaction energy is that of a lower form of the product, to which no way was calculated."]}}, "other_reactions": [{"equation": "aniline → C₆H₆N* + H*, by C–H scission", "r²SCAN+rVV10": {"reaction_energy_eV": -0.48}}]}, "Ta₂O₅": {"cell": "1.27 nm², 102 atoms before the gas, 1×1 k-points and 540 eV", "whole_molecule": {"held_by": "1 bond between its N and the face's Ta and 1 hydrogen bond between its H and the face's O", "shortest_distances_Å": {"its N to the face's Ta": 2.4, "its H to the face's O": 2.25}, "its_most_stretched_bond": "N–C, by 3%", "bader_charge_of_the_bound_molecule_e": 0.12, "binding_energy_eV": {"r²SCAN+rVV10": -1.49, "rev-vdW-DF2": -1.35, "optB88-vdW": -1.59, "HSE06-D3(BJ)": -1.62, "ωB97M-V": -1.59, "spread": "0.27 eV (18%)"}, "vibrations": "calculated", "desorption": {"log10_prefactor_per_second_at_250_C": 18.0, "log10_rate_constant_per_second": {"r²SCAN+rVV10": [1.9, 5.0, 7.1], "rev-vdW-DF2": [3.5, 6.3, 8.2], "optB88-vdW": [0.7, 4.0, 6.3], "HSE06-D3(BJ)": [0.3, 3.7, 6.0], "ωB97M-V": [0.7, 4.0, 6.3], "spread": [3.2, 2.6, 2.2]}}}, "fastest_reaction_by_r²SCAN+rVV10_at_250_C": {"equation": "OH* + aniline → NHPh* + H₂O", "sort": "condensation of its N–H with the face's O–H group", "lengths_at_its_top_Å": {"N–H, parting": 1.4, "H–O, forming": 1.13, "Ta–N, forming": 2.2}, "desorption_barrier_of_the_by_product_eV": {"r²SCAN+rVV10": 0.76, "rev-vdW-DF2": 0.64, "optB88-vdW": 0.7, "HSE06-D3(BJ)": 0.61, "ωB97M-V": 0.68, "spread": "0.15 eV (20%)"}, "vibrations": "calculated", "log10_prefactor_per_second_at_250_C": 12.6}, "other_reactions": [{"equation": "aniline → NHPh* + H*, by N–H scission", "r²SCAN+rVV10": {"reaction_energy_eV": -0.54}, "notes_on_the_results": {"doubts": ["At 250 °C its product mostly falls back."]}}]}}, "inhibitor_layers": {"Cu(111)": {"form": "a layer of C₆H₆N from aniline, held by N–Cu bonds (aniline → C₆H₆N* + ½ H₂)", "height_Å": 6.4, "bonds_to_the_face": {"N–Cu": {"for_each_molecule": 2.0, "mean_Å": 2.04}}, "share_of_the_face_hidden_from_above": 1.0, "widest_opening_from_above_Å": 0.1, "widest_opening_with_one_missing_Å": 1.8, "energy_of_adding_the_first_eV": {"r²SCAN+rVV10": -0.46, "rev-vdW-DF2": -0.1, "optB88-vdW": -0.18, "spread": "0.36 eV (78%)"}, "loss_by_H₂O": {"equation": "C₆H₆N* + H₂O → aniline + OH*", "doubts": ["Some of these results are doubtful; see the notes after them."], "reaction_energy_with_the_by_product_in_the_gas_eV": {"r²SCAN+rVV10": 0.24, "rev-vdW-DF2": 0.18, "optB88-vdW": 0.34, "spread": "0.16 eV (67%)"}, "the_same_with_the_product_settled_to_a_lower_form_which_the_rates_do_not_use_eV": {"r²SCAN+rVV10": 0.1, "rev-vdW-DF2": 0.03, "optB88-vdW": 0.17, "spread": "0.14 eV (140%)"}, "vibrations": "calculated", "log10_rate_per_molecule_per_second": {"r²SCAN+rVV10": [0.7, 0.9, 1.0], "rev-vdW-DF2": [-0.9, -0.4, 0.0], "optB88-vdW": [-0.5, 0.0, 0.3], "spread": [1.6, 1.3, 1.0]}, "notes_on_the_results": {"doubts": ["The layer is crowded, in that its weakest molecule gains 0.6 eV less than a lone one in r²SCAN+rVV10. Any one molecule's loss can relieve that, so a fast loss may only thin the layer."]}}, "notes_on_the_results": {"doubts": ["At 200 °C, with the inhibitor at 100 Pa and what it gives off at 0.1 Pa, this layer's free energy is about 1.2 eV a cell above that of the clean face, by r²SCAN+rVV10 and a lone molecule's thermal terms. So it would fill only with more of the inhibitor, or less of that gas."]}}, "Ta₂O₅": {"form": "a layer of C₆H₆N from aniline, held by N–Ta bonds, in place of some of the face's OH (aniline + OH* → C₆H₆N* + H₂O)", "molecules_in_the_cell": 5, "molecules_per_nm2": 3.9, "height_Å": 3.8, "bonds_to_the_face": {"N–Ta": {"for_each_molecule": 1.2, "mean_Å": 2.1}}, "hydrogen_bonds": {"its N–H to the face's O": {"for_each_molecule": 0.2, "mean_Å": 2.3}}, "share_of_the_face_hidden_from_above": 0.93, "widest_opening_from_above_Å": 1.3, "widest_opening_with_one_missing_Å": 3.0, "face's_protons_left_in_the_cell": {"O–H": 1}, "energy_of_adding_the_first_eV": {"r²SCAN+rVV10": 0.07, "rev-vdW-DF2": 0.13, "optB88-vdW": -0.04, "HSE06-D3(BJ)": -0.17, "ωB97M-V": -0.01, "spread": "0.30 eV"}, "loss_by_H₂O": {"equation": "C₆H₆N* + H₂O → aniline + OH*", "doubts": ["Some of these results are doubtful; see the notes after them."], "reaction_energy_with_the_by_product_in_the_gas_eV": {"r²SCAN+rVV10": 0.04, "rev-vdW-DF2": 0.02, "optB88-vdW": 0.26, "HSE06-D3(BJ)": 0.24, "ωB97M-V": 0.17, "spread": "0.24 eV"}, "vibrations": "calculated", "log10_rate_per_molecule_per_second": {"r²SCAN+rVV10": [3.4, 4.8, 4.3], "rev-vdW-DF2": [4.4, 3.9, 3.6], "optB88-vdW": [1.3, 4.1, 4.0], "HSE06-D3(BJ)": [2.4, 3.7, 3.4], "ωB97M-V": [1.0, 3.9, 3.8], "spread": [3.4, 1.1, 0.9]}, "notes_on_the_results": {"doubts": ["The layer is crowded, in that its weakest molecule gains 0.3 eV less than a lone one in r²SCAN+rVV10. Any one molecule's loss can relieve that, so a fast loss may only thin the layer."]}}, "notes_on_the_results": {"doubts": ["At 200 °C, with the inhibitor at 100 Pa and what it gives off at 0.1 Pa, this layer's free energy is about 0.3 eV a cell above that of a layer of 3 molecules, by r²SCAN+rVV10 and a lone molecule's thermal terms. So it would fill only with more of the inhibitor, or less of that gas."]}}}, "precursor_on_a_full_layer": {"Ta₂O₅": {"note": "These take the layer as given, though r²SCAN+rVV10 doesn't show it to stay at 150 °C.", "cell": "1.27 nm², with 157 atoms in the slab and its layer, 1×1 k-points and a cutoff of 540 eV", "not_searched": ["The layer leaves no site for exchange of its Cl with the face's O–H.", "The clean face's reaction HfCl₄ → HfCl₃* + Cl* wasn't searched here."], "whole_molecule": {"held_by": "bonding of its Hf to an inhibitor's C", "shortest_distances_Å": {"its Hf to an inhibitor's C": 2.81}, "height_of_its_Hf_above_the_undisturbed_layer's_highest_heavy_atom_Å": -0.2, "bader_charge_of_the_bound_molecule_e": -0.07, "binding_energy_eV": {"r²SCAN+rVV10": -0.62, "rev-vdW-DF2": -0.51, "optB88-vdW": -0.7, "HSE06-D3(BJ)": -0.73, "ωB97M-V": -0.67, "spread": "0.22 eV (35%)"}, "vibrations": "estimated", "desorption": {"log10_prefactor_per_second_at_250_C": 17.5, "log10_rate_constant_per_second": {"r²SCAN+rVV10": [10.0, 11.5, 12.4], "rev-vdW-DF2": [11.4, 12.6, "at once"], "optB88-vdW": [9.1, 10.7, 11.8], "HSE06-D3(BJ)": [8.7, 10.4, 11.5], "ωB97M-V": [9.4, 11.0, 12.0], "spread": [2.7, 2.2, null]}}}, "fastest_reaction_by_r²SCAN+rVV10_at_250_C": {"equation": "[C₆H₅N]H* + HfCl₄ → [C₆H₅N]HfCl₃* + HCl, where the inhibitor's group is in square brackets", "sort": "an attack at the inhibitor's own N–H", "lengths_at_its_top_Å": {"N–H, parting": 1.96, "H–Cl, forming": 1.33, "Hf–N, forming": 2.1}, "reaction_energy_with_the_by_product_in_the_gas_eV": {"r²SCAN+rVV10": 1.18, "rev-vdW-DF2": 1.23, "optB88-vdW": 1.05, "HSE06-D3(BJ)": 1.05, "ωB97M-V": 1.02, "spread": "0.21 eV (18%)"}, "desorption_barrier_of_the_by_product_eV": "The products lie under 0.1 eV higher apart than where the path ended, which may be a strained state.", "vibrations": "estimated", "log10_prefactor_per_second_at_250_C": 13.1}}}, "precursor_on_a_layer_with_one_molecule_missing": {"Cu(111)": {"note": "These take the layer as given, though r²SCAN+rVV10 doesn't show it to stay at 350 °C.", "cell": "1.48 nm², with 199 atoms in the slab and its layer, 2×2 k-points and a cutoff of 510 eV", "not_searched": ["The products of scission of its Hf–Cl bond didn't keep their bonds as DFT relaxed them."], "whole_molecule": {"held_by": "no bond or hydrogen bond, going by distances", "shortest_distances_Å": {"its Hf to an inhibitor's H": 3.23}, "height_of_its_Hf_above_the_undisturbed_layer's_highest_heavy_atom_Å": 3.1, "bader_charge_of_the_bound_molecule_e": -0.01, "binding_energy_eV": {"r²SCAN+rVV10": -0.38, "rev-vdW-DF2": -0.32, "optB88-vdW": -0.5, "spread": "0.18 eV (47%)"}, "vibrations": "estimated", "desorption": {"log10_rate_constant_per_second": {"r²SCAN+rVV10": ["at once", "at once", "at once"], "rev-vdW-DF2": ["at once", "at once", "at once"], "optB88-vdW": [11.8, 12.8, "at once"]}}}}, "Ta₂O₅": {"note": "These take the layer as given, though r²SCAN+rVV10 doesn't show it to stay at 150 °C.", "cell": "1.27 nm², with 146 atoms in the slab and its layer, 1×1 k-points and a cutoff of 540 eV", "not_searched": ["The clean face's reaction HfCl₄ → HfCl₃* + Cl* wasn't searched here."], "whole_molecule": {"held_by": "bonding of its Hf to the face's O", "shortest_distances_Å": {"its Hf to the face's O": 2.27}, "height_of_its_Hf_above_the_undisturbed_layer's_highest_heavy_atom_Å": -0.7, "bader_charge_of_the_bound_molecule_e": -0.11, "binding_energy_eV": {"r²SCAN+rVV10": -1.14, "rev-vdW-DF2": -0.85, "optB88-vdW": -1.13, "HSE06-D3(BJ)": -1.25, "ωB97M-V": -1.31, "spread": "0.46 eV (40%)"}, "vibrations": "estimated", "desorption": {"log10_prefactor_per_second_at_250_C": 17.8, "log10_rate_constant_per_second": {"r²SCAN+rVV10": [4.2, 6.8, 8.5], "rev-vdW-DF2": [7.6, 9.5, 10.9], "optB88-vdW": [4.2, 6.8, 8.6], "HSE06-D3(BJ)": [2.8, 5.7, 7.6], "ωB97M-V": [2.1, 7.1]}}}, "fastest_reaction_by_r²SCAN+rVV10_at_250_C": {"sort": "exchange of its Cl with the face's O–H", "lengths_at_its_top_Å": {"O–H, parting": 1.35, "H–Cl, forming": 1.43, "Hf–O, forming": 2.04}, "reaction_energy_with_the_by_product_in_the_gas_eV": {"r²SCAN+rVV10": -0.47, "rev-vdW-DF2": -0.34, "optB88-vdW": -0.54, "HSE06-D3(BJ)": -0.6, "ωB97M-V": -0.6, "spread": "0.26 eV (55%)"}, "desorption_barrier_of_the_by_product_eV": {"r²SCAN+rVV10": 0.2, "rev-vdW-DF2": 0.12, "optB88-vdW": 0.18, "HSE06-D3(BJ)": 0.18, "ωB97M-V": 0.2, "spread": "0.08 eV (40%)"}, "vibrations": "calculated and estimated", "log10_prefactor_per_second_at_250_C": 13.1}, "other_reactions": [{"r²SCAN+rVV10": {"reaction_energy_with_the_by_product_in_the_gas_eV": 0.73}, "notes_on_the_results": {"doubts": ["It rises to its products, with no saddle."]}}]}}, "run_times": {"about": "Measured hours of all the calculations that this pair draws on, most of which other records share. A card is a GPU.", "programs": ["dft", "dft", "PET-MAD-S 1.6.0", "dft-python", "simple-dftd3 1.7"], "r²SCAN+rVV10": {"core_hours": 954.43}, "rev-vdW-DF2": {"core_hours": 168.62}, "optB88-vdW": {"core_hours": 169.39}, "HSE06-D3(BJ)": {"core_hours": 5.99, "card_hours": 0.25}, "ωB97M-V": {"core_hours": 19.64, "card_hours": 0.56}, "searches, and other runs": {"core_hours": 798.26, "card_hours": 0.31}}}